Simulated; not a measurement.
{"formula": "KPbAlCl6", "space_group": "P312", "property": "refractive index and optical absorption", "method": {"name": "r²SCAN with spin–orbit coupling, by independent particles, with the shift that would give HSE06's gap without the coupling, and without excitons, local fields or phonons", "program": "dft", "known_error": "In our tests it missed 15 measured gaps of compounds of Tl, Pb or Bi by 0.4 eV on average, mostly too low, and eight refractive indices were 4% too high."}, "notes": ["Each transition is smeared by 0.1 eV, which limits how well an onset is placed.", "In our tests on five halides of Tl or Pb, HSE06's gap with the coupling was 0.4 to 1.0 eV narrower than the measured one.", "The remaining notes are on the crystal's structure and ground state.", "Without spin–orbit coupling, the gap in r²SCAN+rVV10 of a halide of Tl or Pb is typically about 10% too narrow.", "With spin–orbit coupling a gap in r²SCAN+rVV10 is usually too narrow, so it needn't be nearer the real one than the gap without."], "values": {"refractive_index_at_long_wavelengths": 1.79, "electronic_permittivity": 3.2, "refractive_index_at_589_nm": 1.83, "refractive_index_at_589_nm_by_polarisation": {"across c": 1.86, "along c": 1.77}, "birefringence_at_long_wavelengths": 0.081, "birefringence_at_589_nm": 0.092, "abbe_number": 25, "onset_of_direct_absorption_at_1_per_μm_eV": 4.47, "onset_above_band_gap_eV": 0.04, "onset_of_direct_absorption_at_10_per_μm_eV": 4.53, "direct_absorption_at_589_nm_per_μm": 0, "efficiency_of_an_ideal_solar_cell_0.5_μm_thick_by_direct_absorption_percent": 0.0}, "structure": {"cell": {"a": 6.918, "c": 6.272}, "sites": [["K", "1a", 0, 0, 0], ["Pb", "1d", "1/3", "2/3", 0.5], ["Al", "1f", "2/3", "1/3", 0.5], ["Cl", "6l", 0.3949, 0.0582, 0.7195]], "relaxed_in": "r²SCAN+rVV10", "starting_structure": "a calculated one from the Alexandria database"}, "ground_state": {"method": "r²SCAN+rVV10", "program": "dft", "energy_above_hull_meV_per_atom": 91, "magnetic_order": "none"}, "notes_on_the_results": {"notes": ["Every transition is moved up by 0.58 eV, which without the coupling would make the least direct gap 5.08 eV, as in HSE06. The coupling narrows r²SCAN's least direct gap by 0.61 eV, to 3.88 eV, which the shift makes 4.47 eV. It narrows r²SCAN's band gap by 0.53 eV, and the same change turns the 4.96 eV in HSE06 into 4.43 eV.", "All polarisations reach 1 per μm together, at 4.47 eV.", "Up to 11 eV, the mean ε₂, smoothed by 0.1 eV, has 5 peaks, of which the lowest in energy and the most prominent are 2.7 at 4.7 eV, 2.1 at 5.4 eV, 3.3 at 6.8 eV and 2.8 at 7.9 eV.", "Without the coupling, by the same functional and shift, absorption would reach 1 per μm at 5.08 eV, which is 0.12 eV above its band gap of 4.96 eV; the spread between polarisations would be 0.46 eV; the index at 589 nm would be 1.81; the Abbe number would be 30.1; a film's efficiency would be 0.0%."]}, "run_times": {"this_property": ["r²SCAN single point, 2 runs (9 atoms): 11 s (150 k-points) and 18 s (4×4×4 k-mesh) on 4 vCPUs (Intel Xeon).", "r²SCAN single point with band energies, 2 runs (9 atoms, 4×4×4 k-mesh): 9 s (bands at 16 k-points) and 13 s (bands at 49 k-points) on 4 vCPUs (Intel Xeon).", "HSE06 single point with band energies (9 atoms, 3×3×3 k-mesh, bands at 6 k-points): 67 s on 16 vCPUs (Intel Xeon).", "r²SCAN+SOC single point with band energies (9 atoms, 4×4×4 k-mesh, with a search for the band edges over many further k-points): 13 s on 16 vCPUs (Intel Xeon).", "r²SCAN+SOC single point with independent-particle optics (9 atoms, 96 k-points, 6,144-point k-mesh for the optics, 162 bands): 12 min on 16 vCPUs (Intel Xeon).", "r²SCAN single point with independent-particle optics (9 atoms, 96 k-points, 6,144-point k-mesh for the optics, 81 bands): 2.2 min on 16 vCPUs (Intel Xeon).", "r²SCAN single point with independent-particle optics (9 atoms, 80 k-points, 81 bands, k·p interpolation between the k-points): 68 s on 4 vCPUs (Intel Xeon).", "Together these used 4.2 vCPU-hours."]}}